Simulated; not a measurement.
{"formula": "Fe6RhIr3", "space_group": "P2_1/m", "property": "Mössbauer parameters", "of": {"nucleus": "193Ir"}, "method": {"name": "r²SCAN", "program": "dft", "known_error": "These runs use the DFT code's usual PAW data, as the ground state did."}, "notes": ["The hyperfine field rests on the calculated magnetic order, leaves out its orbital and dipolar parts, which can be as large, and isn't given as a value. It has hardly been tested at this nucleus, and may be several times off.", "Spin–orbit coupling is left out, which can move the gradients at and beside Ir. In our tests it moved some heavy elements' by next to nothing, and Bi's in Bi₂Se₃ by over half.", "The gradients are those of the magnetic state, whose order, uneven filling of the orbitals or slight distortion can give a site a gradient or an asymmetry that the structure's symmetry forbids.", "The line was fitted to shifts from −2.26 to +0.26 mm/s, so one outside that range may be further off.", "The remaining notes are on the crystal's structure and ground state.", "r²SCAN puts the magnetic metals Cr, Fe and Co too low in energy beside many of their compounds, so one that has been made can seem unstable, most of all where that element is among its competing phases.", "The magnetic orders were compared without spin–orbit coupling, which is strong on Rh and Ir, and can change which is lowest.", "r²SCAN can give a metal moments that are too large, or that the real one lacks, and can choose the wrong order."], "caution": "Some of these results are doubtful; see the notes after them.", "values": {"sites": {"Ir1": {"isomer_shift_mm_per_s": 0.3, "quadrupole_splitting_mm_per_s": 0.3, "Vzz_1e21_V_per_m2": 1.8, "asymmetry": 0.72, "Vzz_axis": "along a", "contact_hyperfine_field_T": null}, "Ir2": {"isomer_shift_mm_per_s": -0.1, "quadrupole_splitting_mm_per_s": 0.16, "Vzz_1e21_V_per_m2": 1.03, "asymmetry": 0.08, "Vzz_axis": "at 63° to its shortest bond (to Fe)", "contact_hyperfine_field_T": null}, "Ir3": {"isomer_shift_mm_per_s": 0.01, "quadrupole_splitting_mm_per_s": -0.18, "Vzz_1e21_V_per_m2": -1.11, "asymmetry": 0.45, "Vzz_axis": "along c", "contact_hyperfine_field_T": null}}, "mean_isomer_shift_mm_per_s": 0.07}, "structure": {"cell": {"a": 7.295, "b": 4.214, "c": 9.887, "beta": 119.49}, "sites": [["Fe", "2e", 0.0473, 0.25, 0.2035], ["Fe", "2e", 0.0486, 0.25, 0.6985], ["Fe", "2e", 0.2454, 0.25, 0.994], ["Fe", "2e", 0.4431, 0.25, 0.799], ["Fe", "2e", 0.6571, 0.25, 0.6013], ["Fe", "2e", 0.8552, 0.25, 0.4008], ["Rh", "2e", 0.6498, 0.25, 0.1006], ["Ir", "2e", 0.2496, 0.25, 0.5013], ["Ir", "2e", 0.4493, 0.25, 0.2983], ["Ir", "2e", 0.8499, 0.25, 0.9008]], "relaxed_in": "r²SCAN", "starting_structure": "a calculated one from the Alexandria database"}, "ground_state": {"method": "r²SCAN", "program": "dft", "energy_above_hull_meV_per_atom": 17, "magnetic_order": "ferromagnetic"}, "notes_on_the_results": {"notes": ["The parameters are for atoms at rest. Velocities are for the γ ray of 73 keV. The splitting has the sign of eQVzz, for the ground level's tabulated quadrupole moment Q of +751 mb (Stone, IAEA, INDC(NDS)-0833, 2021). A site's number counts its element's sites in the structure's order.", "At Ir1, a coarser mesh of k-points changes the quadrupole splitting by 0.03 mm/s.", "At Ir1 the calculation gives a contact hyperfine field of −181.3 T, counted as positive along the crystal's net spin moment.", "At Ir2, a coarser mesh of k-points changes the quadrupole splitting by 0.03 mm/s.", "At Ir2 the calculation gives a contact hyperfine field of −158.8 T, counted as positive along the crystal's net spin moment.", "At Ir3, a coarser mesh of k-points changes the quadrupole splitting by 0.04 mm/s.", "At Ir3 the calculation gives a contact hyperfine field of −168.6 T, counted as positive along the crystal's net spin moment.", "By Löwdin's projections in the DFT code, Ir1's d orbitals hold 8.16 electrons, and dxy + dx²−y² − (dxz + dyz)/2 − dz² is 0.00, with z along the axis of Vzz; Ir2's d orbitals hold 8.16 electrons, and dxy + dx²−y² − (dxz + dyz)/2 − dz² is −0.01, with z along the axis of Vzz; Ir3's d orbitals hold 8.16 electrons, and dxy + dx²−y² − (dxz + dyz)/2 − dz² is −0.01, with z along the axis of Vzz. These counts move charge from anions to cations, so they compare only between sites with like neighbours, and to about 0.03 electron. A positive imbalance makes Vzz more positive, but uneven p orbitals, which aren't counted, often outweigh it.", "The isomer shift is against Ir metal, from the density at the nucleus by a straight line that is fitted to the measured shifts of 7 sites. So few sites make the known error itself unsure, and five of them are complex ions, which we calculated in salts of our own choice."]}, "run_times": {"this_property": ["r²SCAN single point with electric field gradients (20 atoms, 720 k-points, spin-polarised): 2.5 min on 16 vCPUs (Intel Xeon).", "r²SCAN single point with electric field gradients on a coarser k-mesh as a check (20 atoms, 320 k-points, spin-polarised): 89 s on 16 vCPUs (Intel Xeon).", "r²SCAN single point (20 atoms, 320 k-points, spin-polarised): 4.8 min on 16 vCPUs (Intel Xeon).", "Together these used 2.3 vCPU-hours."]}}